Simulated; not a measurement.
{"fragment": "HI", "formula": "HI", "covered_by": "C6H6*, 3 in the cell, or 1.7 a nm²", "abbreviations": {"C6H6": "benzene, C6H6"}, "face": "Mo(110)", "about": "Part of a network of reactions for the thermal atomic layer deposition of Mo on itself. The slab was cut from the crystal at rev-vdW-DF2's lattice (a = 3.149 Å), and is 6.7 Å thick, with its lowest 50% of atoms held. In rev-vdW-DF2's tests of this slab with Cl, CO and an adatom, a finer k-mesh than the energies' moved an energy of adsorption by up to 0.03 eV (1.5%), a wider cell (where the site was the same) by 0.02 eV (0.8%), and more held layers by 0.02 eV (0.9%), where the percentages are of those energies' mean size. ", "method": "Plane-wave PAW DFT in our DFT code. rev-vdW-DF2 made the structures and vibrations, from starts that learned potentials proposed, and r²SCAN+rVV10, optB88-vdW and RPBE are single points on those structures. optB88-vdW is close kin to rev-vdW-DF2, so their agreement shows little. RPBE has no dispersion, so it binds large fragments too weakly, to the slab and to each other. A star marks what is adsorbed. Energies are electronic, with no zero-point energy unless they say so. PET-MAD ran with D3 dispersion. The slab is Mo100, with its lowest 50 atoms held, in a cell of 1.75 nm² by 22.5 Å, with a dipole correction. Its k-mesh is 2×2 shifted for structures and 3×3 for energies, which are extrapolated from a Gaussian smearing of 0.2 eV. Each energy had a search for lower electronic states. rev-vdW-DF2's also tested for a magnet, and the other methods have spin only where it found one. In a bond or a structure the slab's atoms are marked (s) and the layer's (l), and z is from the slab's highest atom under the layer alone. Atoms count as bonded within 1.22 times the sum of their covalent radii plus 0.1 Å, and hollows of different stacking aren't told apart. Wavenumbers are with the slab held still, so by the reduced mass the stretch of a bond to one of its atoms is too low, by up to about half where that atom is much the lighter. The layer is held still too, so the stretch of a heavy atom's bond to one of its light atoms can be several times too low. The layer's copies are spectators, and whatever the equation names is added to them. Every structure has that same count, which stay whole on the slab but are arranged anew, and its energy is taken against the layer alone, as its own search arranged it, which needn't be the lowest way. What is added can squeeze the spectators into the rest of a small cell, which can cost more than on a wide face at this coverage. Only a metal atom that is added, bare or in a complex, may bond to spectators, and not if one of its ligands is their like. Any other bond to one counts as another species, and so as another step. Whether such a layer would form, or last at a process's temperature, isn't tested here.", "the_layer_alone_in_rev-vdW-DF2": {"copies_by_their_bonds": {"C to 1 Mo (×3); C to 2 Mo (×2); C to 3 Mo": 3}}, "known_errors": ["Against 9 binding energies of H, O and small molecules on Ru, Rh and Ir, derived from measurements, the mean absolute error was 0.33 eV (29% of the mean size) in rev-vdW-DF2, 0.49 (43%) in r²SCAN+rVV10, 0.33 (29%) in optB88-vdW and 0.29 (25%) in RPBE. In rev-vdW-DF2, all of them were too strong. RPBE's error is mostly that of NH₃ and two alkanes, which it binds too weakly or not at all. In rev-vdW-DF2, 7 differences between them of over 0.2 eV (0.61 on average) were 25% off, and 100% had the right sign. So rev-vdW-DF2 missed our pass mark (0.2 eV and 25%, with differences under 50% off and 85% right in sign). Trends between faces are barely tested. No measured case had a halogen, a precursor or a large ligand, or was on Mo or a compound.", "That check is of clean faces. Among spectators only two values were checked, water's binding among O on Ru and CO's barrier to burning among O on Rh (with 0.44 of a layer, against the measured 0.5), and the mean absolute error was 0.18 eV (20% of the mean size) in rev-vdW-DF2, 0.33 (37%) in r²SCAN+rVV10, 0.18 (21%) in optB88-vdW and 0.27 (30%) in RPBE. These are too few for a pass.", "A lower arrangement may exist. A fragment that is no step's reactant has seldom had such a start.", "Of 161 random states and tops on covered faces, a search twice as long from another seed found one lower by over 0.1 eV for 29 (18%), by 1.12 eV at most, and only a higher one for 25. It found one for 1 of the 2 that had none.", "In 14 random cases with no spin in the narrower cells, VASP's r²SCAN+rVV10 gave the saddles' heights over their two ends within 0.008 eV of this program's on average (1.0% of their mean size), and 0.04 eV at worst."], "search": "The learned potential PET-MAD relaxed 73 starts, and then 48 changes to the lowest. Some were set aside, as it broke up (31 starts). Another learned potential relaxed the lowest again. DFT relaxed 4 of the proposed structures.", "reaction": "HI(g) → HI*", "its_energy_eV": {"covered": {"rev-vdW-DF2": -0.91, "r²SCAN+rVV10": -0.97, "optB88-vdW": -0.9, "RPBE": -0.22, "range": "0.75 eV, 100% of their mean size (0.07 eV without RPBE)", "signs": "agree"}, "clean": {"rev-vdW-DF2": -0.91, "r²SCAN+rVV10": -1.01, "optB88-vdW": -0.89, "RPBE": -0.32}}, "rise_from_the_clean_face_eV": {"rev-vdW-DF2": 0.01, "r²SCAN+rVV10": 0.03, "optB88-vdW": -0.01, "RPBE": 0.1, "range": "0.11 eV, of values near zero (0.04 eV without RPBE)", "signs": "too near zero to tell"}, "in_rev-vdW-DF2": {"bonded": "I to 3 Mo", "bonded_on_the_clean_face": "I to 2 Mo", "bonds_to_the_slab_Å": {"I1–Mo(s)": [2.8, 2.85, 3.35]}, "own_bonds_Å": {"I1–H2": 1.81}, "bader_charge_e": -0.26, "bader_charges_e": {"I1": -0.08, "H2": -0.18}, "work_function_eV": {"the_layer_alone": 3.73, "with_it": 3.7}, "wavenumbers_cm-1": "40 61 104 298 392 1190", "to_the_nearest_spectators_Å": ["H2–H(l) 2.59", "I1–H(l) 3.33", "I1–H(l) 3.86"], "structure_Å": "I1 0.00 0.00 2.31; H2 1.46 0.45 3.28; Mo(s) -1.90 -1.21 -0.18; Mo(s) 0.88 -1.20 -0.12; Mo(s) -0.09 1.39 -0.12; H(l) 2.88 2.46 2.49; H(l) 1.49 -2.97 2.59; H(l) -3.77 0.80 2.48"}, "notes": ["Some of the clean face's values are from a cell of another width."], "doubts": ["Some of these results are doubtful; see the notes after them."], "notes_on_the_results": {"doubts": ["In rev-vdW-DF2 1 of 5 starts of HI* on the clean face didn't stay as they were. The lowest of those became H* + I*, 2.49 eV below the given state, which may be short-lived."]}, "run_times": ["a search for a fragment's layers with the learned potential PET-MAD (172 atoms): 2,164 s on 16 vCPUs (Intel Xeon).", "anneals by molecular dynamics, and relaxations with a learned potential, and not DFT (136 atoms): 90 s on one shared H100.", "relaxations with a learned potential, and not DFT, 2 runs (136 to 138 atoms): 2 s each on one shared H100.", "rev-vdW-DF2 relaxation of a slab in our DFT code, 8 runs (136 to 138 atoms): 220 to 452 s each on 16 vCPUs (AMD EPYC, Intel Xeon).", "rev-vdW-DF2 single point on a slab in our DFT code, with a search for lower electronic states, 4 runs (136 to 138 atoms): 117 to 1,664 s each on 16 vCPUs (AMD EPYC, Intel Xeon).", "a search for a fragment's poses with the learned potential PET-MAD (102 atoms): 227 s on 16 vCPUs (Intel Xeon).", "a search for a fragment's poses among spectators with the learned potential PET-MAD (138 atoms): 728 s on 16 vCPUs (AMD EPYC).", "r²SCAN+rVV10 single point on a slab in our DFT code, with a search for lower electronic states, 2 runs (136 to 138 atoms): 258 to 886 s each on 16 vCPUs (AMD EPYC, Intel Xeon).", "optB88-vdW single point on a slab in our DFT code, with a search for lower electronic states, 2 runs (136 to 138 atoms): 293 to 295 s each on 16 vCPUs (Intel Xeon).", "RPBE single point on a slab in our DFT code, with a search for lower electronic states, 2 runs (136 to 138 atoms): 91 to 99 s each on 16 vCPUs (AMD EPYC).", "rev-vdW-DF2 force constants of an adsorbate by finite differences in our DFT code (138 atoms): 803 s on 16 vCPUs (Intel Xeon)."]}